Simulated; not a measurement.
{"series": "Exchange of OEt in Sn(OEt)4 with a co-reactant, in the gas", "what_changes": "the co-reactant", "about": "These values are gathered from the members' own records, and the series may have further members that aren't given here. A pair of members is compared in the methods that have both. The methods disagree on it if two put it in opposite orders, each by more than any stated margin, and it's otherwise too close to tell if one is within that margin. Signs are counted likewise. A percentage is null where the mean size is within the margin. Agreement between methods doesn't show that they're right.", "quantities": [{"quantity": "the reaction's enthalpy at 298 K, in kJ/mol", "methods_and_checks": ["Single points, in Gaussian bases, on PBE0-D3(BJ) structures, with shared vibrational and spin–orbit terms. CCSD(T) is in a triple-zeta basis, with MP2's correction to quadruple zeta. A member may never have been made. The check that follows covers only the members that are marked as within it. On 30 measured exchange enthalpies (nearly all the mean, per ligand, of replacing all of a centre's halides, methyls or hydrides with HF or water), ωB97M-V is off by a mean of 5 kJ/mol (11%), and passes the marks that were set beforehand."], "members": [{"member": "HF, which leaves F on the centre and gives H–OEt", "ωB97M-V": -28.7, "PBE0-D3(BJ)": -27.6, "r²SCAN-D4": -32.3, "ωB97M(2)": -26.4, "CCSD(T)": -20.3}, {"member": "NH3, which leaves NH2 on the centre and gives H–OEt", "ωB97M-V": 23.2, "PBE0-D3(BJ)": 20.9, "r²SCAN-D4": 28.6, "ωB97M(2)": 24.7, "CCSD(T)": 23.7}, {"member": "H2O, which leaves OH on the centre and gives H–OEt", "ωB97M-V": 5.8, "PBE0-D3(BJ)": 4.9, "r²SCAN-D4": 5.7, "ωB97M(2)": 6.2, "CCSD(T)": 8.3}, {"member": "H2S, which leaves SH on the centre and gives H–OEt", "ωB97M-V": -33.0, "PBE0-D3(BJ)": -41.6, "r²SCAN-D4": -32.6, "ωB97M(2)": -31.7, "CCSD(T)": -30.5}], "agreement": {"margin": 4.0, "all methods": {"on_each_member's_sign": {"agree": 4, "disagree": 0}, "on_each_pair's_order": {"agree": 5, "disagree": 0, "too_close_to_tell": 1}}, "PBE0-D3(BJ) against ωB97M-V": {"on_each_member's_sign": {"agree": 4, "disagree": 0}, "on_each_pair's_order": {"agree": 6, "disagree": 0}, "mean_difference": -2.68, "mean_absolute_difference_as_percent_of_the_mean_size": 14.2, "mean_absolute_difference_in_changes_between_members_as_percent_of_their_mean_size": 15.0}, "r²SCAN-D4 against ωB97M-V": {"on_each_member's_sign": {"agree": 4, "disagree": 0}, "on_each_pair's_order": {"agree": 5, "disagree": 0, "too_close_to_tell": 1}, "mean_difference": 0.525, "mean_absolute_difference_as_percent_of_the_mean_size": 10.5, "mean_absolute_difference_in_changes_between_members_as_percent_of_their_mean_size": 13.5}, "ωB97M(2) against ωB97M-V": {"on_each_member's_sign": {"agree": 4, "disagree": 0}, "on_each_pair's_order": {"agree": 6, "disagree": 0}, "mean_difference": 1.38, "mean_absolute_difference_as_percent_of_the_mean_size": 6.1, "mean_absolute_difference_in_changes_between_members_as_percent_of_their_mean_size": 2.9}, "CCSD(T) against ωB97M-V": {"on_each_member's_sign": {"agree": 4, "disagree": 0}, "on_each_pair's_order": {"agree": 6, "disagree": 0}, "mean_difference": 3.47, "mean_absolute_difference_as_percent_of_the_mean_size": 15.3, "mean_absolute_difference_in_changes_between_members_as_percent_of_their_mean_size": 11.7}}}, {"quantity": "the saddle point's enthalpy over the separate reactants at 298 K, in kJ/mol", "methods_and_checks": ["Single points, in Gaussian bases, on PBE0-D3(BJ) structures, with shared vibrational and spin–orbit terms. CCSD(T) is in a triple-zeta basis, with MP2's correction to quadruple zeta. A member may never have been made. The check that follows covers only the members that are marked as within it. A check on 9 measured activation energies (of β-hydride elimination from alkyls of B, Al and Ga, and of the decay of SiH4, Si2H6 and GeH4) missed its marks, as only 5 gave a saddle in PBE0. With ωB97M-V added for such saddles, 9 of the same cases give one, and ωB97M-V is off by a mean of 10 kJ/mol (6.3%), and most on Si2H6, whose saddle lies under its products. Its changes between like molecules are 83% off, and too few are clear for a verdict. Any complex of the two reactants isn't calculated here. Where a Lewis acid meets a base such as NH3 or H2O, the barrier from their complex can be higher by 100 kJ/mol or more."], "members": [{"member": "HF, which leaves F on the centre and gives H–OEt", "note": "The saddle lies below the separate reactants, which first bind to each other. In enthalpy the saddle lies below the separate products, so parting those takes more than this barrier.", "ωB97M-V": -35.9, "PBE0-D3(BJ)": -36.0, "r²SCAN-D4": -48.4, "ωB97M(2)": -31.0, "CCSD(T)": -27.5}, {"member": "NH3, which leaves NH2 on the centre and gives H–OEt", "note": "In enthalpy the saddle lies below the separate products, so parting those takes more than this barrier.", "ωB97M-V": 7.2, "PBE0-D3(BJ)": -0.6, "r²SCAN-D4": -4.4, "ωB97M(2)": 10.3, "CCSD(T)": 9.9}, {"member": "H2O, which leaves OH on the centre and gives H–OEt", "note": "The saddle lies below the separate reactants, which first bind to each other. In enthalpy the saddle lies below the separate products, so parting those takes more than this barrier.", "ωB97M-V": -13.4, "PBE0-D3(BJ)": -16.4, "r²SCAN-D4": -26.8, "ωB97M(2)": -10.3, "CCSD(T)": -8.8}, {"member": "H2S, which leaves SH on the centre and gives H–OEt", "ωB97M-V": 3.9, "PBE0-D3(BJ)": -10.9, "r²SCAN-D4": -15.9, "ωB97M(2)": 4.5, "CCSD(T)": 6.1}], "agreement": {"margin": 4.0, "all methods": {"on_each_member's_sign": {"agree": 2, "disagree": 2}, "on_each_pair's_order": {"agree": 5, "disagree": 0, "too_close_to_tell": 1}}, "PBE0-D3(BJ) against ωB97M-V": {"on_each_member's_sign": {"agree": 2, "disagree": 0, "too_close_to_tell": 2}, "on_each_pair's_order": {"agree": 5, "disagree": 0, "too_close_to_tell": 1}, "mean_difference": -6.42, "mean_absolute_difference_as_percent_of_the_mean_size": 42.5, "mean_absolute_difference_in_changes_between_members_as_percent_of_their_mean_size": 33.4}, "r²SCAN-D4 against ωB97M-V": {"on_each_member's_sign": {"agree": 2, "disagree": 1, "too_close_to_tell": 1}, "on_each_pair's_order": {"agree": 5, "disagree": 0, "too_close_to_tell": 1}, "mean_difference": -14.3, "mean_absolute_difference_as_percent_of_the_mean_size": 94.9, "mean_absolute_difference_in_changes_between_members_as_percent_of_their_mean_size": 17.4}, "ωB97M(2) against ωB97M-V": {"on_each_member's_sign": {"agree": 3, "disagree": 0, "too_close_to_tell": 1}, "on_each_pair's_order": {"agree": 5, "disagree": 0, "too_close_to_tell": 1}, "mean_difference": 2.92, "mean_absolute_difference_as_percent_of_the_mean_size": 19.4, "mean_absolute_difference_in_changes_between_members_as_percent_of_their_mean_size": 8.8}, "CCSD(T) against ωB97M-V": {"on_each_member's_sign": {"agree": 3, "disagree": 0, "too_close_to_tell": 1}, "on_each_pair's_order": {"agree": 5, "disagree": 0, "too_close_to_tell": 1}, "mean_difference": 4.47, "mean_absolute_difference_as_percent_of_the_mean_size": 29.6, "mean_absolute_difference_in_changes_between_members_as_percent_of_their_mean_size": 14.0}}}]}